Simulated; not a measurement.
{"formula": "Ca3PdP2", "space_group": "Pnma", "property": "spin–orbit splittings at the band edges", "method": {"name": "r²SCAN with spin–orbit coupling", "program": "dft", "known_error": "In our tests on 11 semiconductors with no atom heavier than tellurium, r²SCAN's split-off energies were typically 5% under the measured ones (in Carrier and Wei, arXiv:cond-mat/0403409), while its gaps are usually too narrow, and its spin splittings have had only one test against measurement (Sakano et al., arXiv:1205.3005)."}, "notes": ["The bands, and so the gap, were made self-consistent with spin–orbit coupling, with no atom moved.", "The crystal has an inversion, which with time reversal keeps every level twofold, so no band's spins are split.", "Coordinates of k are in the reciprocal axes of the conventional cell."], "caution": "The crystal's structure or ground state is in some doubt; see the notes after the results.", "structure": {"cell": {"a": 11.334, "b": 4.234, "c": 11.33}, "sites": [["Ca", "4c", 0.0546, 0.25, 0.1228], ["Ca", "4c", 0.2107, 0.25, 0.8093], ["Ca", "4c", 0.3787, 0.25, 0.0542], ["Pd", "4c", 0.1285, 0.25, 0.3667], ["P", "4c", 0.3106, 0.25, 0.4918], ["P", "4c", 0.4836, 0.25, 0.8121]], "relaxed_in": "r²SCAN", "starting_structure": "a calculated one from the Alexandria database"}, "values": {"r²SCAN_gap_without_the_coupling_eV": 0.38, "r²SCAN_gap_with_the_coupling_eV": 0.37, "valence_top_at": "near k = (0, 0, 0.33)", "conduction_bottom_at": "near k = (0.37, 0, 0)", "valence_spin_splitting_meV": 0, "valence_spin_splitting_coefficient_α_eV_Å": 0, "conduction_spin_splitting_meV": 0, "conduction_spin_splitting_coefficient_α_eV_Å": 0}, "ground_state": {"method": "r²SCAN", "program": "dft", "energy_above_hull_meV_per_atom": 11, "magnetic_order": "none"}, "notes_on_the_results": {"notes": ["Without the coupling, neither edge is a threefold level that lies clear of the other bands, so no split-off energy is given.", "The remaining notes are on the crystal's structure and ground state.", "In r²SCAN, a gap as narrow as this crystal's is often half the real one, or less."]}, "run_times": {"this_property": ["r²SCAN+SOC single point with band energies (24 atoms, 32 k-points, with a search for the band edges over many further k-points): 46 s on 16 vCPUs (AMD EPYC)."]}}